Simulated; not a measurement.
{"formula": "K2SbF5", "space_group": "Cmcm", "property": "phonon spectrum", "method": {"name": "harmonic phonons by finite displacements in r²SCAN", "program": "Our DFT code for the forces and phonopy 4.13 for the interpolation, with our own scripts for the force constants and sums", "known_error": "In our tests of r²SCAN, 11 of 136 crystals with a measured structure had an imaginary mode, and in 7 crystals whose lowest mode was at 20i to 73i cm⁻¹, VASP's lay within 9 cm⁻¹ of it."}, "notes": ["The force constants are from frozen waves at 6 distinct wavevectors, on a superlattice that is at least 12 Å across.", "The LO–TO splitting is from Born charges and ε∞ found by perturbation theory in our DFT code with r²SCAN.", "The optical frequencies at Γ are without the shift of the longitudinal modes.", "The zone's boundary is listed only where a wave doubles the cell.", "The dispersion's lines are in the reciprocal axes of the conventional cell, and run from Γ up to the wave that doubles the primitive cell. A point with * is interpolated, which is least sure for the lowest branches, and can make a real mode imaginary. At ζ = 0 the longitudinal modes have their shift for that direction.", "A negative frequency is an imaginary one.", "Wavevectors q are in the reciprocal axes of the conventional cell. After ≡ comes the shortest equivalent one.", "The values leave out spin–orbit coupling.", "The remaining notes are on the crystal's structure and ground state.", "The gap of a halide in r²SCAN is typically 25 to 35% too narrow, by our tests."], "caution": "Some of these results are doubtful; see the notes after them.", "structure": {"cell": {"a": 6.225, "b": 13.275, "c": 6.55}, "sites": [["K", "4c", 0, 0.0612, 0.25], ["K", "4c", 0, 0.7441, 0.25], ["Sb", "4c", 0, 0.411, 0.25], ["F", "4c", 0, 0.2635, 0.25], ["F", "16h", 0.238, 0.381, 0.0337]], "relaxed_in": "r²SCAN", "starting_structure": "a measured one from the Crystallography Open Database"}, "values": {"has_imaginary_modes": true, "most_imaginary_frequency_cm-1": -40, "most_imaginary_at": "q = (1, 0, 0) ≡ (0, 1, 0)", "highest_frequency_cm-1": 571, "optical_frequencies_at_gamma_cm-1": [-27, 39, 40, 43, 52, 65, 68, 84, 89, 89, 97, 106, 107, 108, 112, 117, 128, 136, 136, 139, 143, 155, 156, 168, 178, 186, 200, 205, 218, 243, 280, 281, 292, 304, 307, 360, 365, 374, 386, 389, 390, 421, 452, 536, 552], "highest_longitudinal_frequency_at_gamma_cm-1": 571, "frequencies_at_zone_boundary_cm-1": {"q = (1, 0, 0) ≡ (0, 1, 0)": [-40, 28, 30, 39, 43, 45, 50, 51, 59, 70, 78, 84, 100, 102, 103, 107, 108, 114, 120, 123, 135, 140, 143, 152, 153, 156, 171, 177, 179, 203, 207, 220, 283, 284, 284, 288, 301, 310, 360, 367, 376, 382, 388, 391, 424, 448, 557, 567], "q = (1/2, 1/2, 0)": [-20, 46, 47, 58, 65, 66, 66, 70, 76, 81, 86, 89, 94, 97, 98, 105, 109, 114, 120, 120, 125, 125, 134, 137, 160, 164, 168, 169, 193, 196, 202, 209, 253, 260, 289, 292, 313, 313, 351, 369, 391, 399, 401, 420, 437, 452, 548, 555], "q = (0, 0, 1/2)": [37, 37, 41, 41, 59, 59, 65, 65, 73, 73, 76, 76, 103, 103, 109, 109, 109, 109, 124, 124, 135, 135, 139, 139, 148, 148, 161, 161, 200, 200, 211, 211, 257, 257, 297, 297, 304, 304, 363, 363, 393, 393, 405, 405, 464, 464, 544, 544], "q = (1, 0, 1/2) ≡ (0, 1, 1/2)": [48, 48, 53, 53, 63, 63, 64, 64, 69, 69, 69, 69, 99, 99, 100, 100, 117, 117, 128, 128, 141, 141, 142, 142, 148, 148, 160, 160, 198, 198, 209, 209, 257, 257, 298, 298, 303, 303, 363, 363, 393, 393, 406, 406, 428, 428, 558, 558], "q = (1/2, 1/2, 1/2)": [49, 49, 55, 55, 60, 60, 69, 69, 75, 75, 78, 78, 89, 89, 93, 93, 115, 115, 127, 127, 130, 130, 142, 142, 160, 160, 177, 177, 187, 187, 202, 202, 254, 254, 287, 287, 316, 316, 370, 370, 388, 388, 414, 414, 436, 436, 548, 548]}, "dispersion_cm-1": {"(ζ, 0, 0)": {"ζ = 0": [-27, 0, 0, 0, 39, 40, 43, 52, 65, 68, 89, 89, 93, 97, 106, 107, 108, 113, 117, 128, 135, 139, 143, 153, 155, 156, 178, 185, 186, 200, 205, 218, 243, 280, 281, 304, 307, 307, 361, 365, 386, 389, 390, 421, 452, 476, 536, 552], "ζ = 1/2*": [-19, 45, 47, 60, 63, 67, 68, 69, 72, 81, 88, 90, 93, 93, 101, 109, 110, 115, 117, 119, 124, 125, 136, 136, 160, 165, 167, 169, 193, 196, 202, 209, 252, 260, 289, 291, 312, 314, 351, 369, 393, 399, 401, 418, 427, 465, 544, 556], "ζ = 1": [-40, 28, 30, 39, 43, 45, 50, 51, 59, 70, 78, 84, 100, 102, 103, 107, 108, 114, 120, 123, 135, 140, 143, 152, 153, 156, 171, 177, 179, 203, 207, 220, 283, 284, 284, 288, 301, 310, 360, 367, 376, 382, 388, 391, 424, 448, 557, 567]}, "(0, ζ, 0)": {"ζ = 0": [-27, 0, 0, 0, 39, 40, 43, 52, 65, 68, 84, 89, 89, 97, 107, 108, 112, 117, 128, 131, 135, 136, 143, 153, 155, 156, 168, 178, 185, 200, 205, 218, 280, 281, 285, 292, 304, 307, 361, 365, 374, 386, 389, 390, 421, 452, 552, 571], "ζ = 1/2*": [-26, 7, 20, 26, 32, 39, 43, 55, 64, 79, 81, 87, 91, 101, 104, 106, 109, 114, 125, 128, 135, 138, 144, 153, 154, 155, 170, 179, 181, 204, 204, 219, 282, 282, 285, 289, 302, 308, 361, 366, 375, 384, 388, 391, 422, 450, 555, 569], "ζ = 1": [-40, 28, 30, 39, 43, 45, 50, 51, 59, 70, 78, 84, 100, 102, 103, 107, 108, 114, 120, 123, 135, 140, 143, 152, 153, 156, 171, 177, 179, 203, 207, 220, 283, 284, 284, 288, 301, 310, 360, 367, 376, 382, 388, 391, 424, 448, 557, 567]}, "(0, 0, ζ)": {"ζ = 0": [-27, 0, 0, 0, 39, 41, 43, 52, 65, 68, 84, 89, 97, 101, 106, 107, 108, 112, 117, 128, 136, 139, 139, 143, 155, 168, 174, 178, 185, 200, 205, 218, 243, 281, 292, 292, 304, 307, 361, 374, 386, 389, 390, 421, 452, 476, 536, 552], "ζ = 1/4*": [18, 19, 34, 40, 43, 51, 53, 61, 65, 68, 84, 87, 92, 102, 107, 108, 110, 111, 119, 130, 135, 136, 140, 142, 151, 157, 167, 170, 194, 201, 208, 214, 247, 270, 293, 299, 304, 304, 360, 370, 391, 392, 392, 417, 456, 473, 538, 550], "ζ = 1/2": [37, 37, 41, 41, 59, 59, 65, 65, 73, 73, 76, 76, 103, 103, 109, 109, 109, 109, 124, 124, 135, 135, 139, 139, 148, 148, 161, 161, 200, 200, 211, 211, 257, 257, 297, 297, 304, 304, 363, 363, 393, 393, 405, 405, 464, 464, 544, 544]}}, "density_of_states": {"bin_width_cm-1": 40, "percent_of_modes": [3, 19, 15, 15, 9, 5, 4, 8, 0, 9, 5, 2, 0, 4, 0], "percent_imaginary": 0.7}, "mean_frequency_cm-1": null, "zero_point_energy_meV_per_atom": null, "vibrational_entropy_J_per_K_mol_atoms": null, "isochoric_heat_capacity_J_per_K_mol_atoms": null}, "ground_state": {"method": "r²SCAN", "program": "our DFT code", "energy_above_hull_meV_per_atom": 0, "magnetic_order": "none"}, "notes_on_the_results": {"notes": ["There are imaginary modes at 3 of the 6 wavevectors that were calculated. The lowest calculated mode is 40i cm⁻¹ at the zone-boundary point q = (1, 0, 0) ≡ (0, 1, 0). It has 74% of its kinetic energy on F and 23% on K. F moves furthest. So the crystal would distort at 0 K, unless zero-point motion prevents it. Heat can make such a structure stable, which harmonic phonons can't show.", "The sums over the modes don't count as values, since they need every mode to be real. With every imaginary mode, which is 0.7% of all, taken as a real one of the same size, the sums over the zone give a mean frequency of 200 cm⁻¹, a zero-point energy of 37.2 meV per atom, and at 298 K an entropy of 34.0 and a heat capacity of 22.5 J/(K·mol of atoms). The lowest gap in the spectrum runs from 220 to 243 cm⁻¹."]}, "run_times": {"this_property": ["Our DFT code, r²SCAN single point, 15 runs (16 atoms, 48 k-points): 15 to 28 s each on 4 vCPUs, summing to 5.6 min.", "Our DFT code, r²SCAN single point, 47 runs (32 atoms, 24 k-points): 9 to 17 s each on 16 vCPUs (AMD EPYC), summing to 10 min.", "Our DFT code, r²SCAN DFPT permittivity and Born charges with their ground state (16 atoms, 36 k-points, further k-points of its own for the field's response): 14 s on 16 vCPUs (AMD EPYC).", "phonopy, phonon spectrum and thermal properties from given force constants (16 atoms): 4 s on 4 vCPUs (AMD EPYC).", "phonopy, phonon density of states from given force constants (16 atoms): 2 s on 4 vCPUs (AMD EPYC).", "phonopy, phonon dispersion from given force constants (16 atoms): 2 s on 4 vCPUs (AMD EPYC).", "Together these used 3.2 vCPU-hours."]}}